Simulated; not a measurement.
{"step": "Al(N(CH3)2)I* → Al(N(CH3)2)* + I*", "face": "Al₃Ti(110)", "about": "Part of a network of reactions for the thermal atomic layer deposition of Al3Ti on itself. The slab was cut from the crystal at rev-vdW-DF2's lattice (a = 3.833, c = 8.610 Å), and is 8.1 Å thick, with its lowest 57% of atoms held and Al outermost. In rev-vdW-DF2 it had the lowest surface energy of 23 endings of 9 low-index faces that aren't polar, each in its smallest cell, at chemical potentials midway between those of the film's equilibria with its two neighbouring solids. In rev-vdW-DF2's tests of this slab with Cl, CO and an adatom, a finer k-mesh than the energies' moved an energy of adsorption by up to 0.03 eV (1.9%), a wider cell (where the site was the same) by 0.007 eV (0.5%), and more held layers by 0.07 eV (4.5%), where the percentages are of those energies' mean size.", "method": "Plane-wave PAW DFT in our DFT code. rev-vdW-DF2 made the structures and vibrations, from starts that learned potentials proposed, and r²SCAN+rVV10, optB88-vdW and RPBE are single points on those structures. optB88-vdW is close kin to rev-vdW-DF2, so their agreement shows little, and RPBE has no dispersion, so it binds large fragments too weakly. A star marks what is adsorbed. Each fragment is alone in its cell on a clean face, where a film that grows is crowded and rough. Energies are electronic, with no zero-point energy unless they say so. The slab is Al66Ti18, with its lowest 48 atoms held, in a cell of 1.40 nm² by 25 Å, with a dipole correction. Its k-mesh is 2×2 shifted for structures and 3×3 shifted for energies, which are extrapolated from a Gaussian smearing of 0.2 eV. Each energy had a search for lower electronic states. rev-vdW-DF2's also tested for a magnet, and the other methods have spin only where it found one. Wavenumbers are with the slab held still, so by the reduced mass the stretch of a bond to one of its atoms is too low, by up to about half where that atom is much the lighter. Reactants and products are each at their lowest found, and apart, from runs that aren't among those timed here. Atoms count as bonded within 1.22 times the sum of their covalent radii plus 0.1 Å, and hollows of different stacking aren't told apart.", "search": "The learned potential PET-MAD began 18 scans and 40 guesses with the bonds half made, and refined the lowest, which it also tried at 24 other places. Another learned potential climbed from 32 copies of the lowest tops. DFT tried 4 of the lowest paths, and a lower one may exist. Moves between sites and conformers are taken to be faster than the step. One calculator jumped between all these structures, which is the likely cause of any warning on its trajectory's energy.", "known_errors": ["Against 15 barriers of small molecules on Ru, Rh, Ir and NiAl, derived from measurements (three are those of functionals that match molecular beams, one of them RPBE), the mean absolute error was 0.41 eV (46% of the mean size) in rev-vdW-DF2, 0.50 (55%) in r²SCAN+rVV10, 0.35 (39%) in optB88-vdW and 0.16 (18%) in RPBE. On average rev-vdW-DF2 put the 7 from the gas 0.56 eV (77%) too low, the 5 splittings on the surface 0.29 eV (31%) too low and the 3 recombinations 0.28 eV (22%) too high. In rev-vdW-DF2, 29 differences between them of over 0.2 eV (0.87 on average) were 58% off, and 86% had the right sign. So rev-vdW-DF2 missed our pass mark (0.2 eV and 25%, with differences under 50% off and 85% right in sign). RPBE met it. Trends between faces are barely tested. No measured case had a halogen, a precursor or a large ligand, or was on Mo or a silicide.", "In all 26 whole reactions that were checked against tabulated enthalpies (of metal halides, carbonyls and RuO₄), all four methods put the way from the gaseous precursor to the film too far uphill, by a mean 1.6 to 1.9 eV a molecule (47% to 57% of the mean size). Their spread doesn't show this error, and how it's shared among the steps is unknown.", "A random 162 steps were searched again on PET-MAD alone, about three times as hard and from another seed. In rev-vdW-DF2 its top was over 0.1 eV lower (about 14% of a typical barrier) in 24, and that much higher in 11. Only 10 of the lower ones were converged saddles that lead to the products, and those were at most 0.5 eV lower.", "As a test of the program alone, VASP made r²SCAN+rVV10 single points on the same structures for 1099 steps of smaller fragments without spin. Its barriers differed from our DFT code's by a mean 0.004 eV (0.6% of their mean size), and by at most 0.03."], "outcome": "The top is a saddle that was converged on DFT's forces, with a negative curvature along its mode. DFT relaxations from its two sides gave the structures before and after it. Those could stop at 0.05 eV/Å, so either may be a shelf and no true minimum.", "top_above_the_reactants_eV": {"r²SCAN+rVV10": 1.13, "RPBE": 0.95}, "reaction_energy_eV": {"rev-vdW-DF2": 0.78, "r²SCAN+rVV10": 0.85, "optB88-vdW": 0.81, "RPBE": 0.76, "range": "0.09 eV, 11% of their mean size (0.07 eV without RPBE)", "signs": "agree"}, "rates": {"about": "By transition-state theory, at kT/h over the highest in free energy of the top and the two sides, with no tunnelling, diffusion or count of equivalent paths. Where two fragments meet, a constant is per site, and is to be multiplied by both coverages. The adsorbate's atoms vibrate harmonically on a rigid slab, with imaginary modes and those under 50 cm⁻¹ raised to that, which understates the entropy of what is loosely bound.", "°C": [200, 300, 400], "forward": {"rev-vdW-DF2_zero_point_change_to_the_top_eV": -0.01, "rev-vdW-DF2_prefactor_over_the_top_at_300_°C_per_s": "2.7e+12", "log10_rate_constant_per_s": {"rev-vdW-DF2": [1.8, 3.7, 5.0], "r²SCAN+rVV10": [0.5, 2.6, 4.1], "optB88-vdW": [1.8, 3.6, 5.0], "RPBE": [2.4, 4.2, 5.4], "range": [1.9, 1.6, 1.3], "range_without_RPBE": [1.3, 1.1, 0.9]}}, "backward": {"rev-vdW-DF2_zero_point_change_to_the_top_eV": 0.0, "rev-vdW-DF2_prefactor_over_the_top_at_300_°C_per_s": "1.4e+12", "log10_rate_constant_per_s": {"rev-vdW-DF2": [9.8, 10.2, 10.5], "r²SCAN+rVV10": [9.2, 9.7, 10.1], "optB88-vdW": [10.0, 10.3, 10.6], "RPBE": [10.1, 10.5, 10.7], "range": [0.9, 0.8, 0.6], "range_without_RPBE": [0.8, 0.6, 0.5]}}}, "in_rev-vdW-DF2": {"apart": {"Al(N(CH3)2)I*": "Al to 4 Al and 1 Ti; N to 1 Al", "Al(N(CH3)2)*": "Al to 4 Al and 1 Ti; N to 1 Al", "I*": "I to 2 Al"}, "along_the_path": {"before": {"eV_against_the_top_on_the_structures_mesh": -0.36, "parting_Al1–I11_Å": 2.61, "bonded": "Al to 5 Al; N to 1 Al"}, "top": {"eV_against_the_top_on_the_structures_mesh": 0.0, "parting_Al1–I11_Å": 3.4, "bonded": "Al to 5 Al and 1 Ti; N to 1 Al; I to 1 Al"}, "after": {"eV_against_the_top_on_the_structures_mesh": -0.12, "parting_Al1–I11_Å": 4.11, "bonded": "Al to 5 Al and 1 Ti; N to 1 Al; I to 2 Al"}}, "at_the_top": {"bonds_to_the_slab_Å": {"Al1–Al(s)": [2.53, 2.64, 2.74, 2.86, 2.92], "Al1–Ti(s)": [3.16], "N6–Al(s)": [2.12], "I11–Al(s)": [2.79]}, "own_bonds_Å": {"Al1–N6": 1.97, "C2–N6": 1.48, "N6–C7": 1.48}, "bader_charges_e": {"Al1": 0.53, "C2": 0.29, "N6": -1.49, "C7": 0.28, "I11": -0.66}, "work_function_eV": {"clean": 4.3, "with_it": 4.14}, "d_band_centre_of_the_bonded_atoms_when_clean_eV": 1.23, "largest_move_of_a_slab_atom_Å": 0.35, "wavenumbers_cm-1": "37i 19 77 90 93 115 166 192 212 231 257 276 347 392 505 877 1009 1074 1090 1132 1197 1383 1409 1417 1435 1437 1452 2901 2903 2957 2967 2981 3004", "structure_Å": "Al1 0.00 0.00 1.05; C2 -0.52 -2.11 3.02; H3 -1.23 -2.87 3.39; H4 0.31 -2.64 2.52; H5 -0.12 -1.55 3.88; N6 -1.20 -1.20 2.06; C7 -2.32 -0.54 2.78; H8 -2.87 0.12 2.09; H9 -3.02 -1.30 3.16; H10 -1.95 0.05 3.63; I11 1.87 2.22 2.82; Ti(s) 2.21 -0.04 -1.20; Al(s) -0.52 -0.15 -1.42; Al(s) 0.98 -2.29 -0.10; Al(s) -1.74 2.10 0.01; Al(s) -1.75 -2.11 0.23; Al(s) 0.92 2.33 0.20"}}, "run_times": ["a search for a fragment's poses with the learned potential PET-MAD (95 atoms): 893 s on 16 vCPUs (AMD EPYC).", "a search for a step's saddles with the learned potential PET-MAD (95 atoms): 1,459 s on 16 vCPUs (AMD EPYC).", "rev-vdW-DF2 search for a saddle and its ends in our DFT code, with the learned potential PET-MAD choosing the steps, 2 runs (95 atoms): 179 to 867 s each on 16 vCPUs (AMD EPYC).", "rev-vdW-DF2 relaxation of a slab in our DFT code (84 atoms): 22 s on 16 vCPUs (AMD EPYC).", "rev-vdW-DF2 single point on a slab in our DFT code, with a search for lower electronic states, 3 runs (84 to 95 atoms): 16 to 265 s each on 16 vCPUs (AMD EPYC).", "r²SCAN+rVV10 single point on a slab in our DFT code, with a search for lower electronic states, 2 runs (84 to 95 atoms): 87 to 165 s each on 16 vCPUs (AMD EPYC).", "optB88-vdW single point on a slab in our DFT code, with a search for lower electronic states, 2 runs (84 to 95 atoms): 23 to 46 s each on 16 vCPUs (AMD EPYC).", "RPBE single point on a slab in our DFT code, with a search for lower electronic states, 2 runs (84 to 95 atoms): 21 to 30 s each on 16 vCPUs (AMD EPYC).", "searches for saddles and their ends with a learned potential, and not DFT (95 atoms): 26 s on one shared H100.", "rev-vdW-DF2 force constants of an adsorbate by finite differences in our DFT code, 2 runs (95 atoms): 1,288 to 1,620 s each on 16 vCPUs (Intel Xeon)."]}